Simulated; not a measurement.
{"formula": "C18H20Cd2N10O12", "space_group": "P-1", "property": "effective masses", "method": {"name": "r²SCAN+rVV10 without spin–orbit coupling or phonons, as the bare bands' conductivity masses, averaged over each edge's carriers at 300 K", "program": "The DFT code and BoltzTraP2 26.3.1"}, "notes": ["A carrier's mass is the harmonic mean over directions.", "The distance to the next band is the least at one k-point, among the states within 0.1 eV of the edge.", "A density-of-states mass gives the effective density of states at 300 K, and can lie under the conductivity mass where a band isn't parabolic.", "Values are capped at 50 mₑ. A heavier mass is only rough, and the interpolation's noise can make it far too light.", "Coordinates of k are in the reciprocal axes of the conventional cell.", "The remaining notes are on the crystal's structure and ground state.", "The gap in r²SCAN+rVV10 is typically 20 to 30% too narrow, by our tests."], "caution": "Some of these results are doubtful; see the notes after them.", "structure": {"cell": {"a": 6.894, "b": 8.37, "c": 10.629, "alpha": 81.96, "beta": 86.19, "gamma": 73.56}, "sites": [["Cd", "1a", 0, 0, 0], ["Cd", "1b", 0, 0, 0.5], ["C", "2i", 0.0849, 0.3119, 0.1332], ["C", "2i", 0.1994, 0.3122, 0.4489], ["C", "2i", 0.2807, 0.9155, 0.7603], ["C", "2i", 0.2915, 0.2417, 0.9806], ["C", "2i", 0.3445, 0.3933, 0.402], ["C", "2i", 0.3837, 0.0749, 0.3635], ["C", "2i", 0.4078, 0.8926, 0.3501], ["C", "2i", 0.4255, 0.4935, 0.9523], ["C", "2i", 0.472, 0.8425, 0.6844], ["O", "2i", 0.117, 0.959, 0.7031], ["O", "2i", 0.1566, 0.7709, 0.1506], ["O", "2i", 0.2034, 0.5057, 0.6695], ["O", "2i", 0.2693, 0.8279, 0.3971], ["O", "2i", 0.2975, 0.9099, 0.8777], ["O", "2i", 0.4339, 0.1797, 0.7054], ["N", "2i", 0.1548, 0.1894, 0.057], ["N", "2i", 0.1701, 0.4358, 0.108], ["N", "2i", 0.2212, 0.1554, 0.4288], ["N", "2i", 0.3013, 0.3885, 0.0102], ["N", "2i", 0.4938, 0.6842, 0.6635], ["H", "2i", 0.0285, 0.688, 0.7921], ["H", "2i", 0.0678, 0.3721, 0.5035], ["H", "2i", 0.1534, 0.7931, 0.2381], ["H", "2i", 0.1359, 0.6598, 0.1513], ["H", "2i", 0.2892, 0.3902, 0.6843], ["H", "2i", 0.298, 0.5735, 0.6699], ["H", "2i", 0.331, 0.5213, 0.4186], ["H", "2i", 0.3282, 0.618, 0.9203], ["H", "2i", 0.3794, 0.1794, 0.9045], ["H", "2i", 0.495, 0.5641, 0.129]], "relaxed_in": "r²SCAN+rVV10", "starting_structure": "a measured one from the Crystallography Open Database"}, "values": {"electron_mass_mₑ": "over 50", "electron_masses_by_direction_mₑ": {"along [110]": 22, "at 18° from [1−10]": "over 50", "at 13° from the normal to the ab plane": "over 50"}, "electron_density_of_states_mass_mₑ": 19, "effective_density_of_conduction_states_at_300_K_per_cm3": 2.1e+21, "conduction_bottom_at": "near k = (0.28, 0.2, 0.19)", "distance_to_the_next_conduction_band_eV": 0.03, "hole_mass_mₑ": 5.8, "hole_masses_by_direction_mₑ": {"at 27° from a": 2.5, "at 23° from b": 13, "at 3° from [1−11]": 23}, "hole_density_of_states_mass_mₑ": 7.8, "effective_density_of_valence_states_at_300_K_per_cm3": 5.5e+20, "valence_top_at": "near k = (0.39, 0.59, −0.29)", "distance_to_the_next_valence_band_eV": 0.05}, "ground_state": {"method": "r²SCAN+rVV10", "program": "dft", "energy_above_hull_meV_per_atom": 197, "magnetic_order": "none"}, "notes_on_the_results": {"notes": ["Electrons, whose edge lies at a point near k = (0.28, 0.2, 0.19): 22.3 mₑ along [110], 210 at 18° from [1−10] and 650 at 13° from the normal to the ab plane, with a harmonic mean of 59. Their density-of-states mass, with all bands and valleys, is 19.3 mₑ. At the edge's own wavevector, the next band lies 0.10 eV higher. Among the states within 0.1 eV of the edge, that vertical distance falls to about 0.03 eV.", "The valence band comes within 0.02 eV of its top at the zone-boundary point k = (0.5, 0.5, 0) too.", "HSE06 puts the conduction bottom at zone-boundary point k = (0.5, 0, 0.5), so the electrons' masses may differ from these.", "HSE06 puts the valence top near k = (−0.4, 0.4, 0.35), so the holes' masses may differ from these.", "The remaining notes are on the crystal's structure and ground state.", "Its volume ends 5% smaller than in the measured structure from which it began."], "on_the_method": {"known_error": "We have no test on bands as narrow as its electrons' and holes', whose masses depend strongly on the functional, and whose real carriers often hop as small polarons."}}, "run_times": {"this_property": ["r²SCAN+rVV10 single point with band energies, 6 runs (62 atoms, 18 k-points): from 10 s (bands at 2 k-points) to 83 s (bands at 320 k-points) on 16 vCPUs (AMD EPYC), summing to 4.8 min.", "BoltzTraP2, band interpolation and Boltzmann transport (62 atoms, 6 bands, 584 irreducible k-points): 4 s on 4 vCPUs (AMD EPYC).", "Together these used 78 vCPU-minutes."]}}